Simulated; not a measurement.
{"material": "amorphous SiO₂/largely crystalline HfO₂ with an oxide layer of B, at 10.9×10¹⁴ cations/cm²", "family": "thinner and thicker dipole layers between amorphous silica and largely crystalline hafnia", "design": {"dopant": "B", "codopant": null, "share": 50, "cations": 12}, "added_cations_1e14_per_cm2": {"B": 10.88}, "method": "Learned potentials made this structure. NEP89 quenched the two films, and PET-MAD relaxed them, and then, with every mass set to 25 u, melted the middle of the stack at 5000 K, held it at 3200 K for 4.5 ps, cooled it to 1400 K in 9 ps and then to 100 K, and relaxed it. r²SCAN at 500 eV (PAW, Γ point, dipole correction) then relaxed it for up to 12 steps, towards 0.12 eV/Å. Atoms tagged 0 stayed where the potentials put them, and those tagged 2 moved as one body. The undoped stacks' and crystalline oxides' values were calculated beforehand in the DFT code, with the same PAW files. A threshold shift is the vacuum step of a blank, which is the same stack with a layer of HfO₂, less this stack's. The blank's layer has as many cations as this one. What HSE06 adds to the blank is taken from a blank with eight. No cell was tested for whether bonds still join the silica to the hafnia.", "check_against_measurements": "At this dose the method failed its check. With La, Al and Y, mean shifts from the blank were 0.37 V off, where predicting no shift gives 0.29, though the three came out in the measured order. From the stack with no layer, which wasn't the check's zero, they were 0.20 V off. The measured values were interpolated or scaled from other doses, and the other elements and quantities are unchecked at this one. No measured shift was compared for B.", "limits": "There is no silicon channel, gate metal or fixed charge, and the layer was put at the interface by hand. The potentials have no explicit long-range electrostatics. PET-MAD's energies favour large dipoles more than r²SCAN's do, so it probably exaggerates differences between layers. The slab's free faces can set its gap. The melt's height is fixed by an assumed volume for each oxide, which the added thickness mostly repeats.", "note": "This is one small glass. Its step scatters from glass to glass by 0.6 to 1.2 V, depending on the layer, so only the mean of many is a prediction. A state's shares are as the DFT code divides it among the atoms, and another division would give other shares.", "zero_of_the_shifts": "The blank only adds HfO₂ to HfO₂, which should shift nothing, yet its vacuum step lies 0.41 ± 0.05 V from that of the stack with no layer, for an unknown cause. So the zero of these shifts is unsure by about that much, and those from the blank were mostly more negative than the measured ones. This layer's mean shift is negative from the blank and positive from the stack with no layer, so the calculation doesn't show which way it moves a threshold.", "threshold_shift_of_all_cells_V": {"mean": -0.184, "standard_error": 0.105, "cells": 127, "mean_from_the_stack_with_no_layer": 0.22}, "r2SCAN": {"vacuum_step_hafnia_less_silica_eV": -2.143, "slab_gap_eV": 3.905, "highest_filled_state_shares": {"O": 0.94, "Si": 0.0, "Hf": 0.02, "B": 0.04}, "lowest_empty_state_shares": {"O": 0.39, "Si": 0.0, "Hf": 0.61, "B": 0.0}, "threshold_shift_V": 0.272, "largest_force_left_eV_per_angstrom": 0.066, "dopants": {"B": {"effective_coordination_number": 2.93, "oxygen_bond_angstrom": 1.367, "share_of_its_oxygens_on_Si": 0.07, "share_of_its_oxygens_on_Hf": 0.64}}, "Si_O_Si_bridges": 47, "oxygens_on_one_Si": 2, "O_O_bonds": 0}, "structure_from_the_learned_potentials": {"cell_angstrom": [10.5, 10.5, 30.0], "elements": "O Si Si O Si Si O O O O O O O O Si Si O Si O O Si O Si O O O O O O O O O Si Si Si Si O Si O O O O O O O O O Si Si Si O O Si O Si Si Si O O Si O Si O O O O O O O O Si O O O O Hf O Hf Hf O O Hf O O Hf O O O O O O O O O Hf O O O O Hf Hf O Hf Hf Hf O O Hf O Hf O O Hf Hf Hf O Hf O Hf Hf O Hf O O O O O O O O O O O O Hf O O Hf O O Hf Hf O O B B O O O O O O B B B B O O B B O O B O O B O O O O B B O O", "tags": "001111010100100111101010100001111000001110011111100001000101111000001001212112212111211222221112121212211222212222211212111111122121111222211212111111111111111111111111111111", "positions_angstrom": [[3.792, 8.636, 7.864], [7.759, 6.128, 6.131], [9.828, 1.142, 9.637], [5.482, 9.521, 12.501], [0.141, 8.671, 9.192], [2.068, 9.464, 11.388], [2.529, 9.743, 5.935], [3.994, 5.276, 10.042], [0.84, 8.974, 7.738], [9.699, 7.343, 9.21], [9.82, 1.981, 8.267], [0.315, 0.647, 6.247], [1.232, 8.507, 10.381], [5.934, 2.507, 5.841], [5.158, 8.145, 8.605], [5.802, 0.557, 12.079], [8.025, 3.466, 12.02], [3.194, 1.098, 9.334], [4.555, 1.529, 12.443], [5.305, 6.587, 8.223], [0.78, 1.504, 12.123], [7.894, 6.068, 7.742], [4.759, 5.328, 11.472], [7.062, 10.428, 5.795], [6.515, 3.062, 9.84], [6.581, 5.103, 5.683], [7.075, 1.338, 7.993], [5.059, 8.904, 5.558], [7.426, 7.683, 5.722], [5.134, 8.346, 10.181], [2.849, 8.623, 12.53], [6.066, 0.563, 10.478], [7.411, 4.133, 10.68], [0.003, 4.905, 6.27], [1.467, 10.311, 7.02], [2.9, 5.617, 6.064], [6.392, 8.9, 7.863], [5.436, 4.038, 6.148], [4.067, 4.104, 12.269], [4.728, 6.782, 12.216], [8.559, 1.428, 10.583], [0.161, 3.307, 6.117], [8.515, 2.015, 5.944], [6.338, 5.205, 11.187], [1.162, 10.455, 12.286], [0.583, 1.701, 10.508], [3.2, 2.423, 10.314], [8.412, 1.901, 12.139], [6.093, 1.608, 9.239], [7.073, 1.446, 6.374], [10.377, 5.223, 7.869], [4.625, 1.343, 8.572], [3.629, 8.592, 6.228], [8.624, 4.899, 9.903], [6.535, 8.962, 6.224], [9.963, 1.967, 6.647], [4.356, 5.309, 8.488], [2.011, 2.431, 12.63], [9.2, 5.596, 5.549], [3.466, 2.631, 11.92], [3.045, 10.346, 10.39], [5.546, 8.106, 11.723], [9.799, 10.037, 9.439], [1.372, 5.433, 5.596], [4.016, 4.548, 5.477], [2.956, 5.472, 7.69], [5.168, 4.098, 7.764], [2.117, 0.875, 8.094], [9.859, 1.777, 12.87], [3.246, 7.139, 5.656], [9.157, 5.873, 8.722], [7.189, 1.055, 12.788], [4.323, 7.457, 24.523], [2.5, 4.047, 18.94], [0.825, 10.271, 24.478], [5.973, 10.166, 20.351], [4.489, 1.045, 20.429], [0.825, 3.651, 22.988], [4.325, 8.903, 23.001], [8.828, 9.833, 17.72], [6.077, 5.066, 22.506], [2.446, 5.342, 20.489], [7.515, 6.558, 20.569], [4.354, 8.967, 20.838], [4.324, 3.65, 22.99], [10.484, 9.566, 15.918], [6.023, 3.363, 19.108], [6.077, 10.316, 22.516], [0.824, 5.016, 24.463], [7.822, 10.27, 24.477], [7.827, 5.018, 24.463], [2.575, 5.065, 22.507], [7.864, 3.998, 20.792], [4.646, 3.553, 15.192], [2.724, 10.209, 20.377], [7.822, 2.213, 24.519], [0.863, 6.491, 20.614], [7.822, 7.457, 24.522], [7.26, 0.774, 19.305], [6.074, 6.313, 24.093], [6.739, 9.9, 17.285], [4.322, 2.211, 24.521], [0.825, 8.904, 23.003], [0.756, 2.841, 19.122], [7.986, 2.644, 19.19], [2.575, 2.536, 22.706], [9.575, 7.79, 22.711], [7.824, 8.904, 23.002], [9.573, 10.316, 22.521], [5.975, 5.073, 20.286], [6.074, 7.79, 22.71], [2.574, 10.317, 22.519], [9.574, 6.311, 24.093], [9.573, 1.069, 24.102], [2.574, 6.312, 24.093], [0.828, 9.519, 20.847], [9.553, 5.722, 20.485], [0.824, 2.213, 24.518], [9.606, 9.918, 19.958], [6.074, 1.065, 24.1], [0.351, 4.558, 16.067], [10.008, 6.021, 16.97], [2.39, 3.473, 15.661], [9.162, 7.734, 19.509], [0.848, 3.875, 20.928], [5.039, 9.884, 18.407], [6.717, 8.372, 19.088], [9.573, 2.538, 22.708], [4.328, 10.269, 24.475], [8.015, 6.004, 17.175], [4.325, 5.016, 24.463], [4.198, 6.37, 20.12], [10.164, 7.289, 15.484], [1.006, 7.096, 17.901], [4.644, 7.764, 18.686], [9.575, 5.065, 22.506], [6.072, 2.537, 22.707], [7.823, 3.652, 22.989], [2.575, 7.791, 22.711], [4.269, 3.924, 20.873], [4.026, 2.624, 19.174], [2.574, 1.067, 24.101], [7.874, 9.117, 20.901], [0.824, 7.457, 24.522], [8.283, 8.189, 12.196], [1.393, 8.284, 18.356], [9.778, 4.511, 18.878], [5.862, 8.703, 15.994], [9.753, 1.49, 19.671], [3.983, 2.507, 17.218], [0.805, 2.548, 17.193], [3.938, 8.378, 14.593], [7.358, 2.3, 16.267], [0.397, 8.397, 15.249], [5.883, 3.991, 15.552], [3.655, 3.158, 16.053], [5.93, 6.012, 18.367], [1.538, 8.425, 14.515], [1.179, 3.495, 16.294], [10.06, 9.601, 17.191], [8.192, 2.71, 17.272], [7.153, 7.72, 11.766], [6.7, 5.731, 17.218], [9.371, 8.601, 12.584], [6.985, 3.214, 15.318], [7.792, 7.807, 19.932], [2.588, 8.601, 18.971], [2.203, 1.428, 19.5], [5.98, 5.204, 16.179], [6.843, 1.038, 16.276], [2.753, 8.47, 13.91], [4.571, 8.202, 15.797], [0.492, 9.42, 18.258], [3.991, 7.557, 16.85]]}, "structure_after_r2SCAN": {"cell_angstrom": [10.5, 10.5, 30.0], "elements": "O Si Si O Si Si O O O O O O O O Si Si O Si O O Si O Si O O O O O O O O O Si Si Si Si O Si O O O O O O O O O Si Si Si O O Si O Si Si Si O O Si O Si O O O O O O O O Si O O O O Hf O Hf Hf O O Hf O O Hf O O O O O O O O O Hf O O O O Hf Hf O Hf Hf Hf O O Hf O Hf O O Hf Hf Hf O Hf O Hf Hf O Hf O O O O O O O O O O O O Hf O O Hf O O Hf Hf O O B B O O O O O O B B B B O O B B O O B O O B O O O O B B O O", "tags": "001111010100100111101010100001111000001110011111100001000101111000001001212112212111211222221112121212211222212222211212111111122121111222211212111111111111111111111111111111", "positions_angstrom": [[3.792, 8.636, 7.864], [7.759, 6.128, 6.131], [9.808, 1.129, 9.624], [5.467, 9.534, 12.498], [0.096, 8.681, 9.162], [2.056, 9.474, 11.336], [2.529, 9.743, 5.935], [3.992, 5.293, 10.042], [0.84, 8.974, 7.738], [9.675, 7.347, 9.206], [9.82, 1.981, 8.267], [0.315, 0.647, 6.247], [1.167, 8.545, 10.365], [5.934, 2.507, 5.841], [5.158, 8.145, 8.605], [5.804, 0.564, 12.062], [8.013, 3.469, 12.023], [3.192, 1.106, 9.32], [4.554, 1.536, 12.413], [5.305, 6.587, 8.223], [0.789, 1.488, 12.111], [7.894, 6.068, 7.742], [4.773, 5.336, 11.458], [7.062, 10.428, 5.795], [6.504, 3.062, 9.847], [6.581, 5.103, 5.683], [7.075, 1.338, 7.993], [5.059, 8.904, 5.558], [7.426, 7.683, 5.722], [5.157, 8.344, 10.183], [2.838, 8.547, 12.399], [6.077, 0.557, 10.466], [7.416, 4.133, 10.671], [0.003, 4.905, 6.27], [1.467, 10.311, 7.02], [2.9, 5.617, 6.064], [6.392, 8.9, 7.863], [5.436, 4.038, 6.148], [4.087, 4.107, 12.251], [4.76, 6.781, 12.219], [8.557, 1.453, 10.575], [0.161, 3.307, 6.117], [8.515, 2.015, 5.944], [6.349, 5.22, 11.158], [1.208, 10.45, 12.31], [0.588, 1.627, 10.494], [3.194, 2.434, 10.292], [8.414, 1.909, 12.132], [6.092, 1.61, 9.234], [7.073, 1.446, 6.374], [10.377, 5.223, 7.869], [4.625, 1.343, 8.572], [3.629, 8.592, 6.228], [8.635, 4.884, 9.897], [6.535, 8.962, 6.224], [9.963, 1.967, 6.647], [4.356, 5.309, 8.488], [2.007, 2.444, 12.587], [9.2, 5.596, 5.549], [3.468, 2.642, 11.893], [3.049, 10.348, 10.366], [5.554, 8.116, 11.725], [9.727, 10.032, 9.394], [1.372, 5.433, 5.596], [4.016, 4.548, 5.477], [2.956, 5.472, 7.69], [5.168, 4.098, 7.764], [2.117, 0.875, 8.094], [9.866, 1.772, 12.853], [3.246, 7.139, 5.656], [9.157, 5.873, 8.722], [7.198, 1.043, 12.771], [4.22, 7.261, 24.262], [2.378, 3.798, 18.684], [0.723, 10.075, 24.218], [5.858, 9.935, 20.102], [4.372, 0.813, 20.192], [0.722, 3.455, 22.728], [4.223, 8.707, 22.74], [8.734, 9.628, 17.507], [5.974, 4.87, 22.246], [2.339, 5.119, 20.216], [7.405, 6.356, 20.33], [4.249, 8.741, 20.593], [4.222, 3.454, 22.73], [10.289, 9.236, 15.665], [5.898, 3.162, 18.865], [5.974, 10.12, 22.256], [0.721, 4.82, 24.202], [7.72, 10.074, 24.217], [7.724, 4.821, 24.203], [2.472, 4.869, 22.247], [7.778, 3.786, 20.512], [4.536, 3.332, 15.031], [2.62, 9.958, 20.104], [7.72, 2.017, 24.258], [0.761, 6.268, 20.366], [7.72, 7.261, 24.261], [7.042, 0.577, 18.955], [5.971, 6.116, 23.832], [6.647, 9.726, 17.076], [4.22, 2.015, 24.261], [0.722, 8.708, 22.743], [0.629, 2.588, 18.879], [7.839, 2.415, 18.906], [2.473, 2.34, 22.445], [9.472, 7.594, 22.451], [7.722, 8.708, 22.741], [9.471, 10.12, 22.261], [5.869, 4.871, 20.02], [5.971, 7.594, 22.45], [2.471, 10.121, 22.258], [9.471, 6.115, 23.833], [9.47, 0.873, 23.842], [2.472, 6.116, 23.832], [0.734, 9.28, 20.59], [9.455, 5.502, 20.214], [0.722, 2.017, 24.257], [9.518, 9.673, 19.702], [5.971, 0.869, 23.839], [0.246, 4.188, 15.782], [9.949, 5.694, 16.657], [2.282, 3.073, 15.431], [9.06, 7.53, 19.284], [0.737, 3.661, 20.669], [4.901, 9.644, 18.18], [6.622, 8.168, 18.851], [9.471, 2.342, 22.447], [4.226, 10.073, 24.214], [7.961, 5.79, 16.89], [4.223, 4.82, 24.203], [4.102, 6.14, 19.839], [10.15, 6.948, 15.17], [0.889, 6.808, 17.639], [4.563, 7.532, 18.402], [9.473, 4.869, 22.245], [5.97, 2.341, 22.446], [7.72, 3.456, 22.728], [2.472, 7.595, 22.45], [4.152, 3.718, 20.62], [3.908, 2.385, 18.955], [2.472, 0.871, 23.84], [7.772, 8.942, 20.65], [0.722, 7.261, 24.262], [8.267, 8.236, 12.318], [1.288, 7.997, 18.094], [9.718, 4.304, 18.591], [5.773, 8.407, 15.91], [9.592, 1.257, 19.423], [3.889, 2.198, 17.013], [0.668, 2.206, 16.97], [3.889, 8.288, 14.45], [7.253, 2.092, 15.98], [0.306, 8.115, 14.982], [5.78, 3.796, 15.31], [3.556, 2.846, 15.85], [5.885, 5.804, 18.096], [1.494, 8.231, 14.346], [1.062, 3.124, 16.044], [9.942, 9.329, 16.946], [8.062, 2.528, 17.002], [7.173, 7.761, 11.802], [6.641, 5.538, 16.93], [9.313, 8.672, 12.774], [6.876, 3.015, 15.042], [7.688, 7.596, 19.68], [2.477, 8.319, 18.716], [2.072, 1.186, 19.281], [5.908, 5.028, 15.89], [6.772, 0.816, 15.982], [2.706, 8.342, 13.759], [4.475, 7.96, 15.629], [0.394, 9.137, 17.993], [3.842, 7.253, 16.608]]}, "run_times": ["melt and quench of 2 cells with the learned potential PET-MAD, 64 runs (174 atoms): 2,327 to 4,877 s each on 4 vCPUs (AMD EPYC, Intel Xeon).", "r²SCAN relaxation, 128 runs (174 atoms): 106 to 581 s each on 16 vCPUs (AMD EPYC, Intel Xeon).", "HSE06 single point, 4 runs (174 atoms): 406 to 969 s each on 16 vCPUs (AMD EPYC, Intel Xeon)."]}